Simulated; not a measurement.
{"material": "amorphous Y₂O₃", "defect": "Ta in place of Y", "method": "These results are calculated by density functional theory, in the hybrid HSE06 unless a key names another functional. The film is modelled by 6 periodic cells, with no surface, which were chosen from 12 for a low energy and a wide gap. First the learned potential PET-MAD-S 1.6 quenched them from the melt at about 600 K/ps, with springs to keep hot anions from pairing. r²SCAN then aged each by keeping whichever of over 100 local disturbances lowered it, and r²SCAN+rVV10 relaxed it to zero stress. Plain r²SCAN then relaxed its atoms once more. Each site is a random Y atom of a cell. The film only relaxes about the defect, and isn't melted or annealed with it, so an impurity that was there during growth may be bonded otherwise. Our plane-wave PAW DFT code relaxed each charge at fixed volume and spin, first in r²SCAN (500 eV) from distorted starts and from the neighbouring charges' structures, and then in HSE06 (450 eV) from the best of those, at the k-point (¼, ¼, ¼), with Γ too for the band edges. Spin–orbit coupling and zero-point motion are left out. Charged cells have Kumagai and Oba's correction, and vertical levels that of Gake et al., both in our own code, with the film's dielectric constants from perturbation theory in r²SCAN, at Γ in one to three of its cells.", "known_error": "In our tests, mostly on vacancies, H and main-group guests in oxides and nitrides, a site's thermodynamic level in HSE06 moved by 0.05 eV in VASP at the same structures (root mean square), by 0.2 in a cell four times as large, and by 0.2 with 60% more starts, which moved a mean of six sites by 0.1. Most hardly moved, and a few by 1 eV or more. Those starts moved HSE06's vertical levels by 0.4 eV, and formation energies in both HSE06 and r²SCAN by 0.2, apart from two sites in Si₃N₄. Where we compared them, HSE06's gaps of such cells lay from about 1.5 eV under measured ones (SiO₂ and AlN) to about 1 over (Nb₂O₅), so whether a level near an edge is in a real film's gap isn't settled.", "check_against_measurements": "In HSE06, eleven vertical levels in amorphous oxides were 0.9 eV from measured absorption, photoemission and detrapping energies (root mean square), which misses our bar of 0.6, though an absorption also has the attraction that these leave out. The error in a change was 1.2 eV, against 2.1 for predicting none. HSE06's thermodynamic levels in two silicate glasses failed against redox potentials in melts: under 80% of pairs were in order, and changes were worse than predicting none. A melt compensates each charge and these cells don't, and the errors follow the defect's charge, by about 1 eV for each unit.", "definitions": "A level is the Fermi level at which two relaxed charges are equal in energy, whatever barrier lies between them. A vertical level keeps the atoms of its first charge, and has no attraction between electron and hole. Each method's edges are its own highest filled and lowest empty levels of the same cell with nothing added. They can be tail states, and they and the film's own traps can lie on the miscoordinated atoms that a fast quench leaves. U is the level at which a charge gains an electron less that at which it loses one. It is given only at sites where every carrier is on or beside the defect, and the spin on the Ta changes in both steps with no bond between anions made or broken, so its mean needn't be the difference of the mean levels. A carrier counts as spread if under about half of it lies in a sphere of 15 atoms' volume. So small a cell can't hold a shallow, hydrogen-like state. A state with no unpaired electron is spin-restricted. Each method has its own state of each charge, which is the lowest that it found, except that one with a spread carrier has to be 0.7 eV lower to count, and one with a carrier trapped elsewhere 0.5 eV. Charges that weren't tried can be lower, as the film itself can trap further carriers. A bond is any contact within 0.45 Å of the covalent radii's sum that no third atom bridges at over 80°. Formation energies have the Fermi level at the method's own valence edge, and exchange atoms with bcc Ta and hcp Y. They leave out what the glass itself gained, where undoing the defect shows a gain. If the Ta held all the change, its formal valence would be the charge plus 3. An atom's spin or share is that in its Voronoi cell.", "charges_tried": ["+2", "+1", "0", "−1"], "site": "4 of 6", "place_angstrom": [10.52, 1.73, 1.11], "bonds_of_the_Y_that_was_there_in_r2scan": "O at 2.21, O at 2.27, O at 2.28, O at 2.29, O at 2.50, O at 2.61 Å", "the_host_cells_atoms_by_number_of_bonds_in_r2scan": {"O": {"3": 7, "4": 48, "5": 8}, "Y": {"5": 6, "6": 29, "7": 7}}, "structure_before_relaxing_made_from_the_r2scan_host": {"lattice_angstrom": [[11.594, -0.158, -0.03], [-0.158, 11.712, -0.091], [-0.03, -0.091, 11.628]], "positions_angstrom": {"O1": [4.39, 6.68, 3.9], "O2": [10.88, 5.79, 2.07], "O3": [1.93, 5.05, 7.48], "O4": [9.68, 0.1, 11.37], "O5": [0.72, 8.98, 9.62], "O6": [5.37, 1.79, 9.56], "O7": [0.29, 10.9, 3.52], "O8": [0.18, 8.76, 1.19], "O9": [7.73, 2.77, 11.01], "O10": [10.01, 2.57, 5.03], "O11": [1.14, 5.57, 4.32], "O12": [6.66, 1.87, 1.87], "O13": [0.48, 2.6, 2.66], "O14": [7.68, 0.02, 6.76], "O15": [8.54, 6.79, 9.41], "O16": [3.58, 3.66, 2.06], "O17": [2.38, 5.71, 10.26], "O18": [1.54, 11.53, 9.18], "O19": [6.56, 8.72, 9.88], "O20": [8.72, 8.84, 0.97], "O21": [1.76, 1.7, 5.58], "O22": [1.97, 10.77, 6.44], "O23": [4.76, 10.24, 6.23], "O24": [10.82, 11.15, 5.95], "O25": [6.28, 10.77, 0.53], "O26": [9.21, 3.2, 2.23], "O27": [9.63, 9.56, 9.36], "O28": [0.84, 0.33, 0.73], "O29": [6.23, 0.5, 4.26], "O30": [7.48, 0.05, 9.66], "O31": [5.68, 4.64, 11.5], "O32": [7.42, 6.74, 3.65], "O33": [5.56, 7.8, 0.81], "O34": [5.82, 6.02, 9.13], "O35": [4.19, 10.88, 9.27], "O36": [10.77, 8.25, 3.87], "O37": [3.43, 8.11, 9.63], "O38": [5.31, 9.52, 3.33], "O39": [3.22, 0.29, 3.03], "O40": [2.27, 8.83, 3.68], "O41": [8.28, 9.53, 3.79], "O42": [7.39, 3.72, 4.83], "O43": [11.19, 6.35, 10.61], "O44": [7.76, 6.03, 6.47], "O45": [10.81, 8.04, 6.69], "O46": [4.17, 4.03, 8.59], "O47": [10.67, 3.0, 10.52], "O48": [2.32, 2.97, 11.19], "O49": [10.62, 0.36, 8.65], "O50": [9.75, 0.49, 2.88], "O51": [7.94, 8.93, 6.53], "O52": [10.19, 5.5, 5.2], "O53": [8.29, 3.45, 8.44], "O54": [8.42, 5.64, 0.22], "O55": [2.51, 6.45, 1.53], "O56": [10.79, 5.18, 8.13], "O57": [5.07, 7.06, 6.66], "O58": [4.27, 4.22, 5.29], "O59": [1.73, 2.42, 8.47], "O60": [4.15, 0.89, 0.37], "O61": [2.11, 7.94, 6.68], "O62": [3.02, 9.3, 0.65], "O63": [4.23, 1.31, 7.05], "Y64": [3.68, 6.21, 8.37], "Y65": [5.33, 0.02, 2.38], "Y66": [9.11, 1.6, 9.6], "Y67": [3.55, 0.23, 5.35], "Y68": [3.92, 8.02, 2.21], "Y69": [0.77, 7.26, 2.89], "Y70": [1.0, 4.16, 9.49], "Y71": [9.22, 10.59, 7.34], "Y72": [4.72, 9.48, 10.86], "Y73": [3.13, 3.23, 6.86], "Y74": [3.54, 4.79, 0.21], "Y75": [6.14, 3.82, 9.36], "Y76": [6.92, 7.51, 7.88], "Y77": [3.85, 8.34, 5.41], "Y78": [7.03, 8.42, 2.4], "Y79": [6.1, 5.54, 5.08], "Y80": [0.47, 6.19, 6.41], "Y81": [2.49, 9.68, 8.36], "Y82": [11.37, 10.82, 10.29], "Y83": [9.99, 10.01, 2.58], "Y84": [6.73, 6.69, 10.93], "Y85": [9.45, 4.77, 9.9], "Y86": [1.67, 7.62, 11.09], "Y87": [0.85, 0.73, 7.45], "Y88": [3.23, 1.34, 9.87], "Y89": [10.04, 7.06, 0.66], "Y90": [11.47, 1.03, 4.34], "Y91": [8.06, 10.09, 10.83], "Y92": [10.78, 4.19, 3.5], "Y93": [8.01, 1.88, 3.8], "Y94": [0.48, 9.55, 5.36], "Y95": [1.67, 10.49, 1.93], "Y96": [2.44, 1.93, 1.51], "Y97": [6.29, 1.05, 11.37], "Y98": [8.94, 4.13, 6.38], "Y99": [6.71, 10.37, 5.14], "Y100": [7.39, 3.91, 1.21], "Y101": [3.11, 4.91, 3.69], "Y102": [10.52, 7.62, 8.84], "Y103": [9.03, 7.47, 5.1], "Y104": [5.82, 0.15, 8.03], "Ta105": [10.52, 1.73, 1.11]}}, "gap_in_hse06_ev": 5.15, "gap_in_r2scan_ev": 4.18, "levels": [{"charges": "+2/+1", "above_valence_edge_in_hse06_ev": 3.98, "below_conduction_edge_in_hse06_ev": 1.18, "above_valence_edge_in_r2scan_ev": 3.29}, {"charges": "+1/0", "above_valence_edge_in_hse06_ev": 3.87, "below_conduction_edge_in_hse06_ev": 1.28, "above_valence_edge_in_r2scan_ev": 3.2}, {"charges": "0/−1", "above_valence_edge_in_hse06_ev": 4.79, "below_conduction_edge_in_hse06_ev": 0.36, "above_valence_edge_in_r2scan_ev": 4.0}, {"charges": "+2/0", "above_valence_edge_in_hse06_ev": 3.92, "below_conduction_edge_in_hse06_ev": 1.23, "above_valence_edge_in_r2scan_ev": 3.24}], "vertical_levels": [{"from_charge": "+2", "to_charge": "+1", "above_valence_edge_in_hse06_ev": 5.24, "below_conduction_edge_in_hse06_ev": -0.09, "notes_on_hse06": ["Here it lies within the conduction band."]}, {"from_charge": "+1", "to_charge": "+2", "above_valence_edge_in_hse06_ev": 2.39, "below_conduction_edge_in_hse06_ev": 2.76}, {"from_charge": "0", "to_charge": "+1", "above_valence_edge_in_hse06_ev": 2.32, "below_conduction_edge_in_hse06_ev": 2.83}, {"from_charge": "−1", "to_charge": "0", "above_valence_edge_in_hse06_ev": 3.69, "below_conduction_edge_in_hse06_ev": 1.46}], "u_by_charge_in_hse06_ev": {"+1": -0.1, "0": 0.92}, "states_in_hse06": [{"charge": "+2", "unpaired_electrons": 0, "lowest_of_the_charges_tried_at_fermi_levels": "below 3.92 eV", "formation_energy_in_r2scan_ev": -2.04, "correction_included_in_hse06_ev": 0.36, "bonds_of_the_added_Ta": "O at 1.97, O at 2.01, O at 2.01, O at 2.01, O at 2.03, O at 2.19 Å", "unpaired_electrons_tried_in_either_method": [0], "starts": {"HSE06": 2, "r²SCAN": 9}, "largest_force_ev_per_angstrom": 0.012, "relaxed_positions_of_atoms_that_moved_over_0.15_angstrom": {"O4": [9.66, 0.15, 11.59], "O9": [7.58, 2.75, 10.94], "O13": [0.31, 2.49, 2.47], "O26": [9.32, 2.96, 2.02], "O28": [0.63, 0.43, 0.82], "O29": [6.36, 0.44, 4.17], "O47": [10.53, 2.64, 11.18], "O50": [9.82, 0.48, 2.7], "O56": [10.96, 5.09, 8.22], "Y66": [9.07, 1.6, 9.75], "Y70": [1.2, 4.3, 9.37]}}, {"charge": "+1", "unpaired_electrons": 1, "carriers": "on or beside the defect", "formation_energy_in_r2scan_ev": 1.25, "correction_included_in_hse06_ev": 0.11, "bonds_of_the_added_Ta": "O at 1.95, O at 1.96, O at 1.99, O at 2.12, O at 2.18 Å", "atoms_with_most_spin": [{"atom": "Ta105", "spin": 0.67}], "other_minima": [{"uncorrected_energy_over_this_in_hse06_ev": 0.24, "unpaired_electrons": 1}], "unpaired_electrons_tried_in_either_method": [1], "starts": {"HSE06": 2, "r²SCAN": 12}, "largest_force_ev_per_angstrom": 0.011, "relaxed_positions_of_atoms_that_moved_over_0.15_angstrom": {"O4": [9.74, 0.24, 11.58], "O13": [0.33, 2.38, 2.58], "O26": [9.31, 2.89, 2.12], "O28": [0.71, 0.36, 0.82], "O47": [10.75, 3.19, 10.18], "O50": [9.62, 0.4, 2.93], "O56": [10.85, 5.34, 8.08], "Y66": [9.21, 1.73, 9.7], "Y71": [9.14, 10.69, 7.45], "Y83": [10.02, 9.85, 2.65], "Y85": [9.5, 4.88, 9.75], "Y90": [11.42, 0.96, 4.51], "Y100": [7.51, 3.85, 1.13], "Ta105": [10.54, 1.3, 1.45]}}, {"charge": "0", "unpaired_electrons": 0, "carriers": "on or beside the defect", "lowest_of_the_charges_tried_at_fermi_levels": "above 3.92 eV and below 4.79 eV", "formation_energy_in_r2scan_ev": 4.45, "bonds_of_the_added_Ta": "O at 1.90, O at 1.93, O at 2.00, O at 2.02 Å", "other_minima": [{"uncorrected_energy_over_this_in_hse06_ev": 0.19, "unpaired_electrons": 0}, {"uncorrected_energy_over_this_in_hse06_ev": 0.56, "unpaired_electrons": 2}], "unpaired_electrons_tried_in_either_method": [0, 2], "starts": {"HSE06": 3, "r²SCAN": 16}, "largest_force_ev_per_angstrom": 0.035, "relaxed_positions_of_atoms_that_moved_over_0.15_angstrom": {"O13": [0.28, 2.19, 2.58], "O26": [8.81, 3.45, 2.66], "O29": [6.05, 0.48, 4.28], "O42": [7.24, 3.64, 5.18], "O47": [10.76, 3.21, 10.14], "O50": [9.62, 0.42, 2.92], "O56": [10.78, 5.33, 8.05], "Y66": [9.24, 1.73, 9.76], "Y71": [9.11, 10.73, 7.45], "Y83": [10.0, 9.81, 2.67], "Y85": [9.48, 4.88, 9.79], "Y90": [11.38, 0.95, 4.53], "Y92": [10.66, 4.11, 3.46], "Y93": [7.83, 1.99, 3.95], "Ta105": [10.75, 0.8, 1.4]}}, {"charge": "−1", "unpaired_electrons": 1, "carriers": "on or beside the defect", "lowest_of_the_charges_tried_at_fermi_levels": "above 4.79 eV", "formation_energy_in_r2scan_ev": 8.45, "correction_included_in_hse06_ev": 0.07, "bonds_of_the_added_Ta": "O at 1.96, O at 2.00, O at 2.02, O at 2.09 Å", "atoms_with_most_spin": [{"atom": "Ta105", "spin": 0.51}, {"atom": "O4", "spin": 0.1, "from_the_added_atom_angstrom": 2.0, "bonds": "Ta at 2.00, Y at 2.29, Y at 2.35, Y at 2.40 Å"}], "other_minima": [{"uncorrected_energy_over_this_in_hse06_ev": 0.65, "unpaired_electrons": 3, "carriers": "some trapped elsewhere in the film"}], "unpaired_electrons_tried_in_either_method": [1, 3], "starts": {"HSE06": 3, "r²SCAN": 14}, "largest_force_ev_per_angstrom": 0.013, "relaxed_positions_of_atoms_that_moved_over_0.15_angstrom": {"O7": [0.26, 10.77, 3.68], "O13": [0.31, 2.3, 2.59], "O20": [8.63, 8.69, 1.01], "O26": [8.84, 3.45, 2.62], "O28": [0.96, 0.52, 0.45], "O42": [7.26, 3.63, 5.15], "O46": [4.34, 4.13, 8.34], "O47": [10.77, 3.19, 10.14], "Y66": [9.24, 1.7, 9.76], "Y71": [9.12, 10.72, 7.42], "Y78": [6.98, 8.3, 2.48], "Y83": [9.99, 9.82, 2.65], "Y85": [9.49, 4.86, 9.79], "Y90": [11.4, 0.92, 4.45], "Y92": [10.7, 4.08, 3.44], "Y93": [7.87, 1.97, 3.91], "Y95": [1.47, 10.53, 1.92], "Ta105": [10.83, 0.8, 1.38]}}]}